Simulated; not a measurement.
{"formula": "Cu3Sb(PO4)4", "space_group": "Pm", "property": "Bader charges", "method": {"name": "r²SCAN, with Bader's analysis of the density", "program": "our DFT code", "known_error": "In our tests on over 100 crystals, our DFT code's and VASP's mean charges of an element differed by 0.01 e in the median, and by about 0.3 e at most, in perchlorates, where our DFT code's match a calculation with all the electrons."}, "notes": ["Sites are numbered by element in the order of the structure's list, and are given only where an element's atoms differ by 0.05 e or more.", "A Bader charge is not an oxidation state: in a salt it's usually smaller, and in an alloy it also counts how the atoms share the space.", "Our own script averages the atoms' charges, and gives any maximum of the density on a bond between two like atoms of a non-metal or metalloid to those atoms.", "The values leave out spin–orbit coupling.", "The remaining notes are on the crystal's structure and ground state.", "r²SCAN can choose the wrong magnetic order, or give one to a crystal that really has none."], "caution": "The crystal's structure or ground state is in some doubt; see the notes after the results.", "values": {"mean_charges_e": {"Cu": 1.41, "Sb": 3.15, "P": 3.86, "O": -1.43}, "charges_of_unlike_sites_e": {"Cu1": 1.51, "Cu2": 1.32, "Cu3": 1.42, "O1": -1.47, "O2": -1.42, "O3": -1.43, "O4": -1.45, "O5": -1.4, "O6": -1.46, "O7": -1.46, "O8": -1.45, "O9": -1.42, "O10": -1.44, "O11": -1.37, "O12": -1.42}, "mean_basin_volumes_Å3": {"Cu": 8.9, "Sb": 9.3, "P": 2.8, "O": 14.0}}, "structure": {"cell": {"a": 4.796, "b": 5.853, "c": 9.66, "beta": 91.62}, "sites": [["Cu", "1a", 0, 0, 0], ["Cu", "1a", 0.3223, 0, 0.518], ["Cu", "1b", 0.5251, 0.5, 0.9532], ["Sb", "1b", 0.8661, 0.5, 0.4404], ["P", "1a", 0.5413, 0, 0.822], ["P", "1a", 0.8269, 0, 0.3087], ["P", "1b", 0.0574, 0.5, 0.1279], ["P", "1b", 0.3059, 0.5, 0.6389], ["O", "1a", 0.1341, 0, 0.3453], ["O", "1a", 0.2289, 0, 0.8425], ["O", "1a", 0.5814, 0, 0.6646], ["O", "1a", 0.7576, 0, 0.1576], ["O", "1b", 0.1279, 0.5, 0.2923], ["O", "1b", 0.2814, 0.5, 0.7908], ["O", "1b", 0.6129, 0.5, 0.5963], ["O", "1b", 0.7414, 0.5, 0.1198], ["O", "2c", 0.1991, 0.2909, 0.066], ["O", "2c", 0.1379, 0.3029, 0.5615], ["O", "2c", 0.702, 0.2035, 0.8915], ["O", "2c", 0.6792, 0.2114, 0.3831]], "relaxed_in": "r²SCAN", "starting_structure": "a calculated one from the Materials Project"}, "ground_state": {"method": "r²SCAN", "program": "our DFT code", "energy_above_hull_meV_per_atom": 81, "magnetic_order": "antiferromagnetic"}, "notes_on_the_results": {"notes": ["The remaining notes are on the crystal's structure and ground state.", "In its magnetic order, a distortion strains the crystal by up to 0.4% and shifts atoms by up to 0.06 Å, which is averaged out in the structure that is given.", "The ground state's band edges weren't searched for again with spin–orbit coupling, so its gap with that may be too wide.", "Without a U, the gap in r²SCAN of a compound with moments on an open d shell can be several times too narrow."]}, "run_times": {"this_property": ["Our DFT code, r²SCAN single point with Bader charges (48 atoms, 168 k-points, spin-polarised): 9.9 min on 16 vCPUs (AMD EPYC)."]}}